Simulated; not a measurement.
{"material": "amorphous As₃₀Te₅₆Se₁₄", "family": "selector and phase-change alloys", "design": {"base": "Te", "second": "As", "second_percent": 30, "third": "Se", "third_percent": 14, "fourth": null, "fourth_percent": 0}, "nominal_atomic_percent": {"As": 30.0, "Se": 14.0, "Te": 56.0}, "method": "One cell of this glass, which learned potentials quenched from the melt and DFT then relaxed. One cell's values scatter about the glass's. The melts were cooled under a load, which was chosen to bring six trial glasses near their measured densities. So fast a quench leaves more disorder than a real glass has, and the composition may really crystallise or unmix. VASP then calculated the cells in r²SCAN+rVV10 at one k-point, without spin. A cell counts as relaxed if no force is over 0.15 eV/Å. A learned potential proposes how the ions follow a strain or a field, and directions in which it slides are pinned. That can leave one cell's modulus a fifth too high. The moduli are Voigt's averages, an upper bound. Neighbours are counted within 0.4 Å of the sum of their covalent radii but not across four-membered rings, and their means are over the atoms. The mean bond length averages each kind of bond's median. The formation energy is from the elements' crystals and molecules, whose runs had their own cutoff and k-meshes, with no correction. The electrons' responses are plain r²SCAN's. The spectrum is of independent electrons on a finer mesh, with the empty bands raised by HSE06's shift. Tauc's line is fitted where α is 100,000 to 400,000 per cm. The index is at 1550 nm, from that spectrum alone. The index leaves out the defects' absorption, below the Tauc gap or under 0.25 eV in r²SCAN. A nearly gapless cell's index can be a fifth from the others'.", "check_against_measurements": {"summary": "Against measurements on chalcogenide films and glasses, this method's mean error, and its root-mean-square error in a change, were: density 3% low and 4% (32 cases, and 1 with no value); Young's modulus 14% low and 20% (32 cases); index 7% high and 11% (18 cases); dielectric constant κ 4% high and 24% (8 cases, and 2 with no value); Tauc gap 22% low and 29% (27 cases). Over amorphous materials of all sorts, they were 1% high and 2% for 50 bond lengths, and 1% high and 13% for 53 coordination numbers. Between like materials the Tauc gap did no better than predicting no change. There were too few cases to judge dielectric constant κ. No formation energy or thermal conductivity was compared.", "properties": {"density": {"bar": "met", "least_change_taken_as_resolved": "10%"}, "Young's modulus": {"bar": "missed, with an error in a change of 20%, against a bar of 13% and 44% for predicting no change", "least_change_taken_as_resolved": "22%"}, "refractive index": {"bar": "missed, with an error in a change of 11%, against a bar of 3.5% and 22% for predicting no change", "least_change_taken_as_resolved": "13%"}, "mean bond length": {"bar": "missed, with an error in a change of 2.7% among films, against a bar of 2% and 22% for predicting no change", "least_change_taken_as_resolved": "4%"}, "mean coordination number": {"bar": "missed, with an error in a change of 13% (15% among films), against a bar of 10% and 69% for predicting no change", "least_change_taken_as_resolved": "17%"}}, "failed": {"Tauc gap, between like materials": "an error in a change of 29%, against a bar of 9% and 24% for predicting no change"}}, "atoms_in_the_cell": {"As": 30, "Se": 14, "Te": 56}, "density_g_per_cm3": 5.333, "youngs_modulus_gpa": 16.021, "mean_coordination": 2.48, "mean_bond_length_angstrom": 2.667, "formation_energy_ev_per_atom": 0.081, "refractive_index": 4.61, "tauc_gap_ev": 0.431, "bulk_modulus_gpa": 16.861, "shear_modulus_gpa": 5.971, "hse06_gap_between_levels_at_gamma_ev": 0.386, "failures": ["It gave no response to a field. Its gap in r²SCAN is under 0.25 eV, which is too narrow for a finite field."], "structure_from_the_learned_potential": {"cubic_cell_side_angstrom": 14.679, "positions_angstrom": {"As": [[12.417, 11.974, 9.85], [14.368, 11.086, 1.523], [12.487, 9.204, 12.526], [7.243, 5.449, 12.961], [0.551, 6.29, 12.027], [7.313, 11.768, 3.008], [9.409, 5.097, 1.286], [3.536, 2.72, 4.749], [9.388, 10.287, 0.315], [5.845, 0.945, 7.512], [0.552, 5.409, 14.34], [12.126, 13.384, 3.5], [3.509, 13.779, 10.368], [9.225, 4.983, 7.006], [9.823, 1.308, 11.187], [6.46, 2.644, 10.756], [10.113, 12.559, 14.154], [13.948, 8.579, 4.273], [5.212, 0.988, 1.883], [13.038, 3.285, 10.475], [14.192, 7.493, 6.538], [13.687, 12.18, 5.04], [5.68, 14.595, 4.062], [1.265, 4.002, 11.435], [7.695, 6.892, 4.203], [3.23, 2.496, 2.242], [1.309, 12.755, 9.925], [13.258, 3.223, 1.547], [7.922, 1.844, 12.62], [1.862, 2.382, 8.008]], "Se": [[12.927, 4.796, 14.39], [7.348, 4.924, 10.59], [13.012, 13.07, 1.283], [11.053, 6.484, 7.355], [3.552, 0.342, 5.077], [12.094, 7.185, 3.531], [7.687, 1.874, 8.795], [12.297, 10.224, 4.716], [9.579, 5.322, 13.564], [1.279, 2.721, 5.681], [9.04, 4.894, 4.606], [9.441, 10.646, 2.691], [12.975, 0.912, 4.103], [8.154, 7.09, 1.839]], "Te": [[13.296, 0.223, 7.483], [13.437, 4.024, 7.999], [1.232, 9.188, 13.109], [3.68, 4.651, 12.223], [10.959, 13.217, 6.84], [10.567, 1.759, 4.411], [10.425, 3.776, 10.355], [5.242, 4.764, 1.392], [1.167, 11.66, 3.634], [11.678, 9.006, 0.427], [7.286, 8.077, 12.825], [8.317, 11.558, 6.085], [11.64, 0.994, 13.071], [3.875, 7.168, 10.55], [0.228, 9.772, 7.763], [4.503, 8.313, 12.984], [8.477, 12.085, 12.082], [6.534, 12.08, 8.124], [4.011, 12.136, 6.752], [3.893, 13.448, 1.292], [5.616, 8.842, 7.633], [5.57, 6.141, 7.1], [7.518, 3.219, 1.498], [12.705, 11.933, 12.439], [12.749, 6.312, 11.39], [2.168, 0.595, 12.07], [4.449, 9.393, 1.571], [4.269, 11.657, 11.746], [9.939, 12.811, 9.455], [6.618, 14.262, 12.23], [9.642, 8.682, 6.812], [4.383, 3.057, 8.11], [0.52, 7.795, 0.891], [1.52, 4.965, 8.907], [0.184, 1.733, 0.117], [12.922, 5.086, 4.659], [1.9, 6.558, 6.047], [6.978, 1.854, 5.279], [2.96, 9.28, 6.222], [4.07, 1.964, 13.452], [8.114, 8.378, 9.059], [2.326, 10.263, 10.072], [5.782, 9.814, 4.03], [6.227, 11.868, 0.524], [1.361, 0.434, 2.262], [1.491, 13.53, 7.439], [10.532, 1.465, 0.954], [8.52, 14.134, 1.002], [10.738, 2.71, 7.244], [2.907, 7.184, 2.46], [10.076, 9.084, 11.436], [1.506, 11.684, 14.34], [5.229, 5.739, 4.202], [0.377, 4.54, 2.977], [13.351, 0.565, 10.235], [12.431, 9.368, 9.446]]}}, "structure_relaxed_by_dft": {"cubic_cell_side_angstrom": 14.841, "positions_angstrom": {"As": [[12.492, 12.061, 10.159], [14.455, 11.286, 1.575], [12.172, 9.185, 12.86], [7.326, 5.526, 13.209], [0.668, 6.478, 11.977], [7.082, 11.683, 3.447], [9.506, 5.125, 1.397], [3.595, 2.529, 4.815], [9.201, 10.587, 0.652], [5.975, 0.926, 7.626], [0.605, 5.581, 14.306], [12.273, 13.601, 3.63], [3.713, 14.346, 10.414], [9.328, 4.96, 7.1], [10.022, 1.277, 11.092], [6.571, 2.651, 10.959], [10.18, 12.739, 14.658], [14.06, 8.762, 4.341], [5.236, 0.926, 1.974], [13.127, 3.67, 10.43], [14.303, 7.626, 6.569], [13.857, 12.355, 5.145], [5.758, 14.682, 4.178], [1.36, 4.186, 11.41], [7.625, 6.769, 4.341], [3.168, 2.324, 2.354], [1.447, 13.268, 10.223], [13.44, 3.297, 1.308], [8.19, 1.882, 12.662], [1.847, 2.407, 8.022]], "Se": [[13.17, 4.869, 14.298], [7.458, 4.955, 10.855], [13.173, 13.338, 1.413], [11.206, 6.491, 7.358], [3.675, 0.129, 5.314], [12.269, 7.334, 3.51], [7.762, 2.0, 8.878], [12.427, 10.402, 4.916], [9.66, 5.497, 13.862], [1.349, 2.815, 5.662], [9.086, 4.84, 4.699], [9.3, 10.761, 3.051], [13.1, 1.004, 4.082], [8.201, 7.075, 2.023]], "Te": [[13.532, 0.074, 7.81], [13.489, 3.996, 7.868], [1.339, 9.463, 13.146], [3.826, 4.796, 11.982], [10.954, 13.415, 7.091], [10.723, 1.836, 4.562], [10.5, 3.87, 10.501], [5.378, 4.844, 1.37], [1.11, 11.907, 3.656], [11.379, 9.04, 0.5], [7.462, 8.16, 13.028], [8.547, 11.779, 6.309], [11.786, 0.82, 13.028], [4.303, 7.018, 10.359], [0.442, 9.734, 7.858], [4.732, 8.726, 12.71], [8.643, 12.302, 12.509], [6.663, 12.011, 8.323], [4.1, 12.178, 7.094], [4.011, 13.503, 1.358], [5.47, 8.823, 7.516], [5.18, 6.122, 7.293], [7.606, 3.238, 1.484], [12.562, 11.759, 12.765], [13.096, 6.424, 11.096], [2.613, 0.806, 12.407], [4.679, 9.242, 1.247], [4.793, 12.179, 11.516], [10.034, 12.95, 9.781], [6.727, 14.496, 12.893], [9.718, 8.58, 6.782], [4.391, 2.927, 8.338], [0.529, 7.949, 0.74], [1.42, 4.949, 8.817], [0.268, 1.742, 14.817], [13.133, 5.184, 4.518], [1.836, 6.676, 5.924], [7.036, 1.819, 5.379], [2.809, 9.451, 6.215], [4.758, 1.901, 13.749], [8.048, 8.145, 8.876], [2.487, 10.804, 10.528], [5.544, 9.512, 3.935], [6.361, 11.977, 0.835], [1.3, 0.416, 2.171], [1.404, 13.645, 7.641], [10.706, 1.554, 0.677], [8.721, 14.425, 1.23], [10.752, 2.674, 7.324], [2.887, 7.254, 2.268], [10.065, 8.9, 11.1], [1.387, 11.9, 14.535], [5.139, 5.583, 4.103], [0.371, 4.599, 2.787], [13.754, 0.791, 10.43], [12.255, 9.559, 9.406]]}}, "run_times": ["melt and quench on a learned NEP in LAMMPS, and an anneal on PET-MAD-S 1.6, 6 runs (100 atoms): 722 to 1,106 s each on 4 vCPUs (AMD EPYC, Intel Xeon).", "r²SCAN+rVV10 relaxation in VASP, 6 runs (100 atoms): 1,091 to 2,150 s each on 16 vCPUs (AMD EPYC, Intel Xeon).", "a step, with no result, 4 runs: 64 to 8,920 s each on 16 vCPUs (AMD EPYC, Intel Xeon).", "r²SCAN+rVV10 elastic constants in VASP, 6 runs (100 atoms): 858 to 1,931 s each on 16 vCPUs (AMD EPYC, Intel Xeon).", "HSE06 levels in VASP, 4 runs (100 atoms): 235 to 1,414 s each on 16 vCPUs (AMD EPYC, Intel Xeon).", "r²SCAN optical spectrum in VASP, 4 runs (100 atoms): 419 to 938 s each on 16 vCPUs (AMD EPYC, Intel Xeon)."]}